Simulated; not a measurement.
{"step": "Si3H8* → SiH3SiH2* + SiH3*", "covered_by": "N(CH3)2*, 6 in the cell, or 3.9 a nm²", "face": "TaSi₂(10-12)", "about": "Part of a network of reactions for the thermal atomic layer deposition of TaSi2 on itself. The slab was cut from the crystal at rev-vdW-DF2's lattice (a = 4.800, c = 6.586 Å), and is 7.6 Å thick, with its lowest 52% of atoms held and Si outermost. In rev-vdW-DF2 it had the lowest surface energy of 24 endings of 6 low-index faces that aren't polar, each in its smallest cell, at chemical potentials midway between those of the film's equilibria with its two neighbouring solids. In rev-vdW-DF2's tests of this slab with Cl, CO and an adatom, a finer k-mesh than the energies' moved an energy of adsorption by up to 0.009 eV (0.6%), a wider cell (where the site was the same) by 0.01 eV (0.7%), and more held layers by 0.06 eV (3.8%), where the percentages are of those energies' mean size.", "method": "Plane-wave PAW DFT in our DFT code. rev-vdW-DF2 made the structures and vibrations, from starts that learned potentials proposed, and r²SCAN+rVV10, optB88-vdW and RPBE are single points on those structures. optB88-vdW is close kin to rev-vdW-DF2, so their agreement shows little. RPBE has no dispersion, so it binds large fragments too weakly, to the slab and to each other. A star marks what is adsorbed. Energies are electronic, with no zero-point energy unless they say so. PET-MAD ran with D3 dispersion. The slab is Ta27Si60, with its lowest 45 atoms held, in a cell of 1.53 nm² by 25 Å, with a dipole correction. Its k-mesh is 2×2 shifted for structures and 3×3 shifted for energies, which are extrapolated from a Gaussian smearing of 0.2 eV. Each energy had a search for lower electronic states. rev-vdW-DF2's also tested for a magnet, and the other methods have spin only where it found one. In a bond or a structure the slab's atoms are marked (s) and the layer's (l), and z is from the slab's highest atom under the layer alone. Atoms count as bonded within 1.22 times the sum of their covalent radii plus 0.1 Å, and hollows of different stacking aren't told apart. Wavenumbers are with the slab held still, so by the reduced mass the stretch of a bond to one of its atoms is too low, by up to about half where that atom is much the lighter. The layer is held still too, so the stretch of a heavy atom's bond to one of its light atoms can be several times too low. The layer's copies are spectators, and whatever the equation names is added to them. Every structure has that same count, which stay whole on the slab but are arranged anew, and its energy is taken against the layer alone, as its own search arranged it, which needn't be the lowest way. What is added can squeeze the spectators into the rest of a small cell, which can cost more than on a wide face at this coverage. Only a metal atom that is added, bare or in a complex, may bond to spectators, and not if one of its ligands is their like. Any other bond to one counts as another species, and so as another step. Whether such a layer would form, or last at a process's temperature, isn't tested here. Each reactant and product is at its lowest found, in a cell of its own with the whole layer. But Si3H8* was sought by landing the free molecule, so a lower form may lie behind a barrier. A path may pass through such a form, and the values still count from the given one.", "the_layer_alone_in_rev-vdW-DF2": {"copies_by_their_bonds": {"N to 1 Si and 1 Ta": 3, "N to 1 Si": 3}}, "search": "The learned potential PET-MAD began 36 scans and 80 guesses with the bonds half made, tried tops in 128 further arrangements of the spectators, and refined the lowest. DFT tried 1 of its lowest paths, and a lower one may exist. Moves between sites, of the spectators too, are taken to be faster than the step.", "known_errors": ["Against 15 barriers of small molecules on Ru, Rh, Ir and NiAl, derived from measurements (three are those of functionals that match molecular beams, one of them RPBE), the mean absolute error was 0.41 eV (46% of the mean size) in rev-vdW-DF2, 0.50 (55%) in r²SCAN+rVV10, 0.35 (39%) in optB88-vdW and 0.16 (18%) in RPBE. On average rev-vdW-DF2 put the 7 from the gas 0.56 eV (77%) too low, the 5 splittings on the surface 0.29 eV (31%) too low and the 3 recombinations 0.28 eV (22%) too high. In rev-vdW-DF2, 29 differences between them of over 0.2 eV (0.87 on average) were 58% off, and 86% had the right sign. So rev-vdW-DF2 missed our pass mark (0.2 eV and 25%, with differences under 50% off and 85% right in sign). RPBE met it. Trends between faces are barely tested. No measured case had a halogen, a precursor or a large ligand, or was on Mo or a silicide.", "That check is of clean faces. Among spectators only two values were checked, water's binding among O on Ru and CO's barrier to burning among O on Rh (with 0.44 of a layer, against the measured 0.5), and the mean absolute error was 0.18 eV (20% of the mean size) in rev-vdW-DF2, 0.33 (37%) in r²SCAN+rVV10, 0.18 (21%) in optB88-vdW and 0.27 (30%) in RPBE. These are too few for a pass.", "A lower arrangement may exist. A fragment that is no step's reactant has seldom had such a start.", "Of 161 random states and tops on covered faces, a search twice as long from another seed found one lower by over 0.1 eV for 29 (18%), by 1.12 eV at most, and only a higher one for 25. It found one for 1 of the 2 that had none.", "In 14 random cases with no spin in the narrower cells, VASP's r²SCAN+rVV10 gave the saddles' heights over their two ends within 0.008 eV of this program's on average (1.0% of their mean size), and 0.04 eV at worst."], "outcome": "On the lowest proposed path DFT couldn't converge this step's saddle, so the barrier is only an estimate, which may be too high or too low. The top is no stationary point: DFT relaxed it with its reacting coordinates held where PET-MAD's path was highest, and with springs on any other bond within the adsorbate that was about to part. ", "reaction_energy_eV": {"covered": {"rev-vdW-DF2": -0.98, "r²SCAN+rVV10": -1.24, "optB88-vdW": -0.56, "RPBE": 0.05, "range": "1.29 eV, 182% of their mean size (0.68 eV without RPBE)", "signs": "differ, but only by RPBE's"}, "clean": {"rev-vdW-DF2": -1.3, "r²SCAN+rVV10": -1.5, "optB88-vdW": -1.01, "RPBE": -0.95}}, "in_rev-vdW-DF2": {"apart": {"Si3H8*": "it lies clear of the slab", "SiH3SiH2*": "Si to 2 Si and 2 Ta; H to 1 Ta (×2)", "SiH3*": "Si to 2 Si and 2 Ta; H to 1 Ta (×2)"}, "at_the_top": {"bonds_to_the_slab_Å": {"Si1–Si(s)": [2.55], "Si1–Ta(s)": [2.62, 2.76], "H2–Ta(s)": [1.86], "H3–Ta(s)": [1.89], "Si5–Si(s)": [2.62], "Si8–Si(s)": [2.37], "Si8–Ta(s)": [2.61], "H10–Ta(s)": [1.88]}, "own_bonds_Å": {"Si1–H2": 1.77, "Si1–H3": 1.68, "Si1–H4": 1.5, "Si1–Si5": 2.29, "Si5–H6": 1.52, "Si5–H7": 1.51, "Si5–Si8": 2.67, "Si8–H9": 1.49, "Si8–H10": 1.77, "Si8–H11": 1.52}, "bader_charge_e": -0.95, "bader_charges_e": {"Si1": 1.14, "Si5": 1.28, "Si8": 1.37}, "work_function_eV": {"the_layer_alone": 3.4, "with_it": 3.74}, "wavenumbers_cm-1": "149i 99 143 161 188 213 250 271 323 392 427 451 457 510 539 542 624 680 708 726 813 902 923 940 1257 1469 1500 1577 1930 1984 2038 2106 2167", "to_the_nearest_spectators_Å": ["H3–H(l) 1.96", "H4–H(l) 1.98", "H9–H(l) 2.02"]}}, "notes": ["Si3H8* is bound differently on the clean face (Si to 1 Si and 2 Ta; H to 1 Ta (×2)), so the two faces' values are of unlike states.", "On the clean face, the Si–Si distance is already 3.20 Å in the minimum before the saddle, which is past what counts as a bond. ", "Where a top lies below the reactants or the products, the barrier is only the rise to the higher of those.", "In RPBE the reactant lies above the free molecule at this structure, so barriers and rates from that state mean little there."], "doubts": ["Some of these results are doubtful; see the notes after them."], "notes_on_the_results": {"doubts": ["In rev-vdW-DF2 1 of 3 starts of Si3H8* didn't stay as they were. The lowest of those became SiH3SiH2SiH2* + H*, 0.20 eV above the given state, which may be short-lived.", "On PET-MAD 10 of 56 starts of Si3H8* broke up, so it may split where it reaches the slab, as most of those starts put it in a ready hole in the layer. Its state is only the lowest that stayed whole.", "In rev-vdW-DF2 3 of 4 starts of Si3H8* on the clean face didn't stay as they were. The lowest of those became SiH3SiH2* + SiH2* + H*, 0.81 eV below the given state, which may be short-lived.", "On PET-MAD 12 of 48 starts of Si3H8* on the clean face broke up, so it may split as it lands. Its state is only the lowest that stayed whole.", "SiH3SiH2*, with the layer, moves an atom of the slab by about 1.51 Å, so it doesn't simply lie on the face as that was cut.", "In rev-vdW-DF2 1 of 4 starts of SiH3SiH2* didn't stay as they were. The lowest of those became SiH2SiH2* + H*, 0.02 eV above the given state, which may be short-lived.", "SiH3*, with the layer, moves an atom of the slab by about 0.87 Å, so it doesn't simply lie on the face as that was cut.", "The top, with the layer, moves an atom of the slab by about 0.81 Å, so it doesn't simply lie on the face as that was cut."]}, "run_times": ["a search for a fragment's layers with the learned potential PET-MAD (195 atoms): 5,855 s on 16 vCPUs (Intel Xeon).", "anneals by molecular dynamics, and relaxations with a learned potential, and not DFT (141 atoms): 106 s on one shared H100.", "relaxations with a learned potential, and not DFT (141 atoms): 1 s on one shared H100.", "rev-vdW-DF2 relaxation of a slab in our DFT code, 5 runs (141 atoms): 194 to 480 s each on 16 vCPUs (AMD EPYC, Intel Xeon).", "rev-vdW-DF2 single point on a slab in our DFT code, with a search for lower electronic states, 3 runs (141 to 152 atoms): 39 to 672 s each on 16 vCPUs (AMD EPYC).", "a search for a fragment's poses with the learned potential PET-MAD (98 atoms): 548 s on 16 vCPUs (AMD EPYC).", "a search for a step's saddles with the learned potential PET-MAD, 2 runs (98 to 152 atoms): 1,046 to 5,167 s each on 16 vCPUs (AMD EPYC, Intel Xeon).", "a search for a fragment's poses among spectators with the learned potential PET-MAD (152 atoms): 2,236 s on 16 vCPUs (Intel Xeon).", "rev-vdW-DF2 search for a saddle and its ends in our DFT code, with the learned potential PET-MAD choosing the steps (152 atoms): 949 s on 16 vCPUs (AMD EPYC).", "r²SCAN+rVV10 single point on a slab in our DFT code, with a search for lower electronic states, 2 runs (141 to 152 atoms): 370 to 750 s each on 16 vCPUs (AMD EPYC, Intel Xeon).", "optB88-vdW single point on a slab in our DFT code, with a search for lower electronic states, 2 runs (141 to 152 atoms): 107 to 191 s each on 16 vCPUs (AMD EPYC, Intel Xeon).", "RPBE single point on a slab in our DFT code, with a search for lower electronic states, 2 runs (141 to 152 atoms): 116 to 226 s each on 16 vCPUs (AMD EPYC, Intel Xeon).", "rev-vdW-DF2 force constants of an adsorbate by finite differences in our DFT code, 2 runs (152 atoms): 771 to 900 s each on 16 vCPUs (AMD EPYC, Intel Xeon)."]}